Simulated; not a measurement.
{"formula": "Y2Pd5Pt5", "space_group": "Pmmm", "property": "plasma frequency and Fermi velocity", "method": {"name": "r²SCAN", "program": "The DFT code and BoltzTraP2 26.3.1", "known_error": "In our tests on 28 metals, its plasma frequencies missed the measured ones by 13% in the median and were mostly too high, most of all in the magnets Fe and FeSn, at 1.7 and 2.6 times the measured."}, "notes": ["BoltzTraP2 interpolated the bands from 7938 irreducible k-points. The sums over the Fermi surface are at 300 K, without spin–orbit coupling. The plasma frequency is Drude's, unscreened. All electrons are taken to have one mean free path λ, which isn't calculated. Correlations that make electrons heavier are left out."], "structure": {"cell": {"a": 4.459, "b": 5.274, "c": 9.108}, "sites": [["Y", "1a", 0, 0, 0], ["Y", "1g", 0, 0.5, 0.5], ["Pd", "1d", 0.5, 0, 0.5], ["Pd", "2q", 0, 0, 0.3316], ["Pd", "2r", 0, 0.5, 0.1667], ["Pt", "1f", 0.5, 0.5, 0], ["Pt", "4v", 0.5, 0.2491, 0.2496]], "relaxed_in": "r²SCAN", "starting_structure": "a calculated one from the Alexandria database"}, "values": {"plasma_frequency_eV": 4.61, "rms_fermi_velocity_1e5_m_per_s": 4.31, "resistivity_times_mean_free_path_1e-16_ohm_m2": 11.3, "lowest_plasma_frequency_eV": 3.86, "highest_plasma_frequency_eV": 5.23, "resistivity_times_mean_free_path_along_best_axis_1e-16_ohm_m2": 8.36, "resistivity_times_mean_free_path_along_worst_axis_1e-16_ohm_m2": 16.8}, "ground_state": {"method": "r²SCAN", "program": "dft", "energy_above_hull_meV_per_atom": 40, "magnetic_order": "none"}, "notes_on_the_results": {"notes": ["The plasma frequency is 5.23 eV along a, 4.64 along b and 3.86 along c, with a root mean square of 4.61. On their own k-mesh, these sums have 0.78 states per eV and atom at the Fermi level.", "The resistivity times λ is 8.36 × 10⁻¹⁶ Ω m² along a, 11.7 along b and 16.8 along c, with a harmonic mean of 11.3."]}, "run_times": {"this_property": ["r²SCAN single point with band energies, 24 runs (12 atoms, 216 k-points): from 21 s (bands at 72 k-points) to 84 s (bands at 794 k-points) on 16 vCPUs (Intel Xeon), summing to 19 min.", "BoltzTraP2, band interpolation and Boltzmann transport, 5 runs (12 atoms): from 5 s (7 bands, 72 irreducible k-points) to 54 s (8 bands, 2,925 irreducible k-points) on 4 vCPUs (AMD EPYC), summing to 85 s.", "BoltzTraP2, band interpolation and Boltzmann transport (12 atoms, 8 bands, 7,938 irreducible k-points): 3.6 min on 32 vCPUs (AMD EPYC).", "Together these used 7.1 vCPU-hours."]}}